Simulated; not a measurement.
{"formula": "Sc2Zn2In", "space_group": "P4/mbm", "property": "relaxed structure and formation energy", "method": {"name": "r²SCAN", "program": "dft", "known_error": "On alloys and other crystals with few anions or none in our tests, it missed measured formation enthalpies by 0.05 eV per atom and volumes by 1.5% on average. Its competing phases and elements may have used any of our builds. Put on one zero, their energies agreed within 0.13 meV per atom in nine of ten, but about one magnetic run in fifty ended in another state."}, "notes": ["A learned potential took the relaxation's first steps, and DFT finished it. No distortion of lower symmetry was looked for, except any that an order of spins or orbitals brings, so the crystal may be unstable against one.", "The hull is built from a list of measured and predicted phases of these elements, in the same method. Most of those were relaxed by a learned potential and then loosely by DFT, which in a few left the potential's cell as it was.", "In our tests the cohesive energies of 22 transition metals missed by 0.4 eV per atom on average, and a compound carries its elements' errors in proportion.", "The states at the Fermi level are averaged over about 0.1 eV.", "The formation energy is relative to hcp Sc (ferromagnetic in r²SCAN, unlike the real metal; the moments lower that metal by about 40 meV per Sc atom), hcp Zn and tetragonal In."], "caution": "Some of these results are doubtful; see the notes after them.", "values": {"formation_energy_eV_per_atom": -0.457, "energy_above_hull_meV_per_atom": 9, "cohesive_energy_eV_per_atom": 3.14, "band_gap_eV": 0.0, "states_at_fermi_level_per_eV_per_atom": 0.55, "unenhanced_sommerfeld_coefficient_mJ_per_K2_per_mol_of_atoms": 1.29, "density_g_per_cm3": 5.78, "volume_Å3_per_atom": 19.28, "magnetic_order": "none", "dimensions_of_bonding": 3, "is_polar": false, "nearest_neighbours_Å": {"Zn–Zn": 2.51, "Zn–In": 2.81, "Sc–Zn": 2.82}, "neighbours": {"Sc": "6 Zn (2 at 2.82 and 4 at 2.84 Å), 4 In at 3.26 Å and 1 Sc at 3.40 Å", "Zn": "1 Zn at 2.51 Å, 2 In at 2.81 Å and 6 Sc (2 at 2.82 and 4 at 2.84 Å)", "In": "4 Zn at 2.81 Å and 8 Sc at 3.26 Å [distorted cuboctahedron]"}, "shortest_distances_of_other_pairs_Å": {"In–In": 3.81}, "lowest_mixture_of_other_formulas": [{"formula": "ScZn2", "space_group": "P6/mmm", "share_of_atoms": 0.6, "formation_energy_eV_per_atom": -0.407, "structure_is_by_analogy": true}, {"formula": "ScIn", "space_group": "P4/mmm", "share_of_atoms": 0.4, "formation_energy_eV_per_atom": -0.556, "structure_is_from": "the Materials Project"}], "energy_above_that_mixture_meV_per_atom": 9}, "structure": {"cell": {"a": 7.118, "c": 3.806}, "sites": [["Sc", "4g", 0.1686, 0.6686, 0], ["Zn", "4h", 0.3753, 0.8753, 0.5], ["In", "2b", 0, 0, 0.5]], "relaxed_in": "r²SCAN", "before_relaxation": {"source": "a calculated one from the Open Quantum Materials Database", "space_group": "P4/mbm", "cell": {"a": 7.242, "c": 3.722}, "sites": [["Sc", "4g", 0.169, 0.669, 0], ["Zn", "4h", 0.3753, 0.8753, 0.5], ["In", "2b", 0, 0, 0.5]]}}, "notes_on_the_results": {"notes": ["Another structure of this formula, one from Alexandria in space group Cmmm, lies 4 meV per atom above the crystal, which counts as a tie, and has nearly the same volume.", "The relaxed crystal is itself among the listed phases, one from OQMD.", "No lower state came from starting with parallel or opposed spins."]}, "run_times": {"relaxation_and_ground_state": ["The learned potential PET-MAD, first guess at the structure, which DFT may not use (10 atoms): 8 s on 4 vCPUs (AMD EPYC).", "r²SCAN single point, 9 runs (10 atoms): from 10 s (160 k-points, light settings) to 64 s (160 k-points, spin-polarised, light settings) on 4 vCPUs (Intel Xeon), summing to 4.1 min.", "r²SCAN single point, 3 runs (20 atoms, 96 k-points, spin-polarised, light settings): 6 to 11 s each on 16 vCPUs (AMD EPYC), summing to 26 s.", "r²SCAN relaxation (10 atoms, 192 k-points, 6 steps): 15 s on 4 vCPUs (Intel Xeon).", "r²SCAN single point with band energies (10 atoms, 224 k-points, bands at 138 k-points): 8 s on 16 vCPUs (AMD EPYC).", "Together these used 27 vCPU-minutes."]}}